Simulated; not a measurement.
{"formula": "BaAg3In2", "space_group": "Cmcm", "property": "plasma frequency and Fermi velocity", "method": {"name": "r²SCAN", "program": "The DFT code and BoltzTraP2 26.3.1", "known_error": "In our tests on 28 metals, its plasma frequencies missed the measured ones by 13% in the median and were mostly too high, most of all in the magnets Fe and FeSn, at 1.7 and 2.6 times the measured."}, "notes": ["BoltzTraP2 interpolated the bands from 819 irreducible k-points. The sums over the Fermi surface are at 300 K, without spin–orbit coupling. The plasma frequency is Drude's, unscreened. All electrons are taken to have one mean free path λ, which isn't calculated. Correlations that make electrons heavier are left out."], "structure": {"cell": {"a": 11.08, "b": 9.271, "c": 5.975}, "sites": [["Ba", "4c", 0, 0.1889, 0.25], ["Ag", "4c", 0, 0.5672, 0.25], ["Ag", "8g", 0.1867, 0.7725, 0.25], ["In", "8e", 0.285, 0, 0]], "relaxed_in": "r²SCAN", "starting_structure": "a calculated one from the Alexandria database"}, "values": {"plasma_frequency_eV": 3.46, "rms_fermi_velocity_1e5_m_per_s": 4.8, "resistivity_times_mean_free_path_1e-16_ohm_m2": 22.9, "lowest_plasma_frequency_eV": 2.88, "highest_plasma_frequency_eV": 4.14, "resistivity_times_mean_free_path_along_best_axis_1e-16_ohm_m2": 18.5, "resistivity_times_mean_free_path_along_worst_axis_1e-16_ohm_m2": 28.1}, "ground_state": {"method": "r²SCAN", "program": "dft", "energy_above_hull_meV_per_atom": 49, "magnetic_order": "none"}, "notes_on_the_results": {"notes": ["The plasma frequency is 4.14 eV along c, 3.23 along b and 2.88 along a, with a root mean square of 3.46. On their own k-mesh, these sums have 0.51 states per eV and atom at the Fermi level.", "The resistivity times λ is 18.5 × 10⁻¹⁶ Ω m² along c, 24.3 along b and 28.1 along a, with a harmonic mean of 22.9."]}, "run_times": {"this_property": ["r²SCAN single point with band energies, 7 runs (12 atoms, 180 k-points): from 12 s (bands at 54 k-points) to 42 s (bands at 819 k-points) on 16 vCPUs (AMD EPYC), summing to 3.0 min.", "BoltzTraP2, band interpolation and Boltzmann transport, 4 runs (12 atoms, 6 bands): from 4 s (54 irreducible k-points) to 8 s (819 irreducible k-points) on 4 vCPUs (AMD EPYC), summing to 22 s.", "Together these used 50 vCPU-minutes."]}}